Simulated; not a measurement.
{"material": "amorphous As₃₁Ge₁₆Se₅₃", "family": "infrared chalcogenide glasses", "design": {"base": "Se", "second": "As", "second_percent": 31, "third": "Ge", "third_percent": 16, "fourth": null, "fourth_percent": 0}, "nominal_atomic_percent": {"As": 31.0, "Ge": 16.0, "Se": 53.0}, "method": "A learned potential (a NEP) cooled 6 melts of about 100 atoms (starting temperature 1200 K) at 0.7 K/ps, under 0.3 GPa, and another, PET-MAD, annealed them. r²SCAN+rVV10 then relaxed each glass's atoms and volume at 0 K. The melts were cooled under a load, which was chosen to bring six trial glasses near their measured densities. So fast a quench leaves more disorder than a real glass has, and the composition may really crystallise or unmix. VASP then calculated the cells in r²SCAN+rVV10 at one k-point, without spin. A cell counts as relaxed if no force is over 0.15 eV/Å. A learned potential proposes how the ions follow a strain or a field, and directions in which it slides are pinned. That can leave one cell's modulus a fifth too high. The moduli are Voigt's averages, an upper bound. Neighbours are counted within 0.4 Å of the sum of their covalent radii but not across four-membered rings, and their means are over the atoms. The mean bond length averages each kind of bond's median. The formation energy is from the elements' crystals and molecules, whose runs had their own cutoff and k-meshes, with no correction. The electrons' responses are plain r²SCAN's. The spectrum is of independent electrons on a finer mesh, with the empty bands raised by HSE06's shift. Tauc's line is fitted where α is 100,000 to 400,000 per cm. The index is at 1550 nm, from that spectrum alone. The index leaves out the defects' absorption, below the Tauc gap or under 0.25 eV in r²SCAN. A nearly gapless cell's index can be a fifth from the others'.", "check_against_measurements": {"summary": "Against measurements on chalcogenide films and glasses, this method's mean error, and its root-mean-square error in a change, were: density 3% low and 4% (32 cases, and 1 with no value); Young's modulus 14% low and 20% (32 cases); index 7% high and 11% (18 cases); dielectric constant κ 4% high and 24% (8 cases, and 2 with no value); Tauc gap 22% low and 29% (27 cases). Over amorphous materials of all sorts, they were 1% high and 2% for 50 bond lengths, and 1% high and 13% for 53 coordination numbers. Between like materials the Tauc gap did no better than predicting no change. There were too few cases to judge dielectric constant κ. No formation energy or thermal conductivity was compared.", "properties": {"density": {"bar": "met", "least_change_taken_as_resolved": "10%"}, "Young's modulus": {"bar": "missed, with an error in a change of 20%, against a bar of 13% and 44% for predicting no change", "least_change_taken_as_resolved": "22%"}, "refractive index": {"bar": "missed, with an error in a change of 11%, against a bar of 3.5% and 22% for predicting no change", "least_change_taken_as_resolved": "13%"}, "mean bond length": {"bar": "missed, with an error in a change of 2.7% among films, against a bar of 2% and 22% for predicting no change", "least_change_taken_as_resolved": "4%"}, "mean coordination number": {"bar": "missed, with an error in a change of 13% (15% among films), against a bar of 10% and 69% for predicting no change", "least_change_taken_as_resolved": "17%"}}, "failed": {"Tauc gap, between like materials": "an error in a change of 29%, against a bar of 9% and 24% for predicting no change"}}, "remarks": ["Tauc's line is fitted to the cells' mean r²SCAN spectrum of independent electrons, raised by that much, where α is 100,000 to 400,000 cm⁻¹."], "density_g_per_cm3": {"mean": 4.327, "standard_error": 0.028, "cells": 6}, "youngs_modulus_gpa": {"mean": 16.892, "standard_error": 0.432, "cells": 6}, "refractive_index": {"mean": 2.773, "standard_error": 0.018, "cells": 4}, "static_dielectric_constant": {"mean": 10.435, "standard_error": 0.369, "cells": 4}, "tauc_gap_ev": {"mean": 1.52, "standard_error": 0.056, "cells": 4}, "mean_coordination": {"mean": 2.637, "standard_error": 0.006, "cells": 6}, "mean_bond_length_angstrom": {"mean": 2.421, "standard_error": 0.001, "cells": 6}, "formation_energy_ev_per_atom": {"mean": -0.088, "standard_error": 0.003, "cells": 6}, "reuss_lower_bound_on_youngs_modulus_gpa": 14.257, "neighbours": {"As": {"As": {"number": 1.032, "median_distance_angstrom": 2.508}, "Ge": {"number": 0.263, "median_distance_angstrom": 2.478}, "Se": {"number": 1.72, "median_distance_angstrom": 2.421}}, "Ge": {"As": {"number": 0.51, "median_distance_angstrom": 2.478}, "Ge": {"number": 0.083, "median_distance_angstrom": 2.505}, "Se": {"number": 3.354, "median_distance_angstrom": 2.386}}, "Se": {"As": {"number": 1.006, "median_distance_angstrom": 2.421}, "Ge": {"number": 1.013, "median_distance_angstrom": 2.386}}}, "spectrum": {"note": "Near and below the gap it includes the defect states that so fast a quench leaves.", "photon_energy_ev": [0.5, 1.0, 1.5, 2.0, 2.5, 3.0, 3.5, 4.0, 4.5], "epsilon_2": [0.0, 0.228, 0.539, 1.836, 3.899, 6.218, 7.508, 8.413, 8.98]}, "notes_on_the_results": {"remarks": ["HSE06's highest filled and lowest empty levels at Γ, which may be a defect's, lie 1.63, 0.67, 1.28, 0.79 eV apart in the cells. It puts the six levels on each side of the gap 0.48 eV further apart, on average, than r²SCAN does.", "The cells' own indices are 2.798, 2.767, 2.802, 2.726, and those cells' mean density is 4.303 g/cm³."]}, "run_times": ["melt and quench on a learned NEP in LAMMPS, and an anneal on PET-MAD-S 1.6, 6 runs (98 to 102 atoms): 1,260 to 1,332 s each on 4 vCPUs (AMD EPYC).", "r²SCAN+rVV10 relaxation in VASP, 6 runs (98 to 102 atoms): 461 to 2,038 s each on 16 vCPUs (AMD EPYC, Intel Xeon).", "r²SCAN response to a field in VASP, 4 runs (98 to 102 atoms): 2,029 to 3,194 s each on 16 vCPUs (AMD EPYC).", "r²SCAN+rVV10 force constants in VASP, 4 runs (98 to 102 atoms): 377 to 1,519 s each on 16 vCPUs (AMD EPYC, Intel Xeon).", "r²SCAN+rVV10 elastic constants in VASP, 6 runs (98 to 102 atoms): 748 to 1,019 s each on 16 vCPUs (AMD EPYC, Intel Xeon).", "HSE06 levels in VASP, 4 runs (98 to 102 atoms): 144 to 287 s each on 16 vCPUs (AMD EPYC, Intel Xeon).", "r²SCAN optical spectrum in VASP, 4 runs (98 to 102 atoms): 433 to 695 s each on 16 vCPUs (AMD EPYC)."]}